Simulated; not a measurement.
{"formula": "ZnInGaO4", "space_group": "R3m", "property": "lattice thermal conductivity", "of": {"temperature_K": 600}, "method": {"name": "the phonons' Boltzmann equation with three-phonon, four-phonon and isotope scattering, and wave-like tunnelling between branches, on forces from r²SCAN", "program": "The DFT code, phono3py 4.13 and FourPhonon 1.3, with our own scripts for the force constants", "known_error": "In our test of r²SCAN near 300 K on 44 crystals that are bonded in three dimensions, it lay typically 13% above single crystals' measured values and 50% above polycrystals', and one in ten was off by a factor of 2."}, "notes": ["The crystal is taken as perfectly ordered, and any mixing of its elements on one kind of site, as in a solid solution, would usually lower the conductivity, and greatly if their masses differ widely.", "The conductivity is a mean over directions, for the perfect lattice as it is at 0 K, whether or not that survives to this temperature.", "The force constants were fitted to the forces in 178 randomly displaced supercells, with Born charges found by perturbation theory with r²SCAN.", "The strongest bonds set the cubic forces' share, which says little of a loosely held atom.", "The carriers' medians are weighted by the heat that each mode carries, and that of the free path needn't be the product of the other two. These medians follow whichever modes still carry the heat, so more scattering can raise them.", "Branches are counted from the lowest at each wavevector.", "The phonons' mesh has 1,521 wavevectors, and a listed mode's share of the heat is that of all its equivalent wavevectors together. The modes nearest Γ also stand for the longer waves that the mesh misses, so their shares, and those of the lowest frequencies, depend on the mesh.", "Tunnelling between branches is in the conductivity, and is left out of the shares of the heat and of the medians. Tunnelling isn't calculated again for any figure in grains, with one isotope or without four-phonon scattering.", "The grains' walls are taken to scatter every phonon.", "Wavevectors q are in the reciprocal axes of the conventional cell.", "The remaining notes are on the crystal's structure and ground state.", "The gap of an oxide of Zn, Cd, In or tetravalent Sn in r²SCAN is often half the real one."], "values": {"conductivity_W_per_m_K": 9.8, "conductivity_by_axis_W_per_m_K": {"a": 11, "b": 11, "c": 7.4}, "isotopically_pure_conductivity_W_per_m_K": 9.9, "conductivity_in_100_nm_grains_W_per_m_K": 5.9, "lattice_thermal_diffusivity_mm2_per_s": 3.0, "isochoric_heat_capacity_MJ_per_m3_K": 3.32, "heat_carriers": {"median_free_path_nm": 50, "median_speed_km_per_s": 3.1, "median_lifetime_ps": 16, "percent_of_heat_capacity_that_carries_half_the_heat": 0.58}, "frequency_below_which_heat_is_carried_cm-1": {"50%": 63, "90%": 184}, "percent_of_heat_by_frequency_cm-1": {"0 to 25": 6, "25 to 50": 26, "50 to 75": 26, "75 to 100": 11, "100 to 125": 10, "125 to 150": 7, "150 to 175": 3, "175 to 200": 3, "200 to 225": 2, "225 to 250": 1, "over 250": 4}, "percent_of_heat_by_branch": {"1": 25, "2": 29, "3": 22, "4": 4, "5": 7, "6": 3, "7 to 21": 10}, "modes_that_carry_the_most_heat": [{"branch": 3, "at": "q = (1/13, 0, 0)", "equivalent_wavevectors": 6, "frequency_cm-1": 58, "speed_km_per_s": 6.3, "lifetime_ps": 29, "percent_of_heat": 5.2}, {"branch": 3, "at": "q = (0, 1/13, 1/3)", "equivalent_wavevectors": 6, "frequency_cm-1": 65, "speed_km_per_s": 6.3, "lifetime_ps": 27, "percent_of_heat": 4.1}, {"branch": 2, "at": "q = (1/13, 0, 0)", "equivalent_wavevectors": 6, "frequency_cm-1": 29, "speed_km_per_s": 3.4, "lifetime_ps": 76, "percent_of_heat": 3.9}, {"branch": 1, "at": "q = (1/13, 0, 1/3)", "equivalent_wavevectors": 6, "frequency_cm-1": 32, "speed_km_per_s": 3.1, "lifetime_ps": 98, "percent_of_heat": 3.6}, {"branch": 3, "at": "q = (1/13, 0, 1/3)", "equivalent_wavevectors": 6, "frequency_cm-1": 63, "speed_km_per_s": 6.1, "lifetime_ps": 23, "percent_of_heat": 3.2}, {"branch": 1, "at": "q = (0, 0, 1/3)", "equivalent_wavevectors": 2, "frequency_cm-1": 14, "speed_km_per_s": 3.1, "lifetime_ps": 530, "percent_of_heat": 3.2}, {"branch": 2, "at": "q = (0, 0, 1/3)", "equivalent_wavevectors": 2, "frequency_cm-1": 14, "speed_km_per_s": 3.1, "lifetime_ps": 530, "percent_of_heat": 3.2}, {"branch": 1, "at": "q = (1/13, 0, 0)", "equivalent_wavevectors": 6, "frequency_cm-1": 27, "speed_km_per_s": 3.0, "lifetime_ps": 80, "percent_of_heat": 3.2}], "heat_capacity_weighted_anharmonic_linewidth_percent_of_frequency": 3.2, "cubic_forces_at_classical_thermal_displacements_percent_of_harmonic": 23, "four_phonon_percent_of_heat_carrying_phonons_scattering": 12, "tunnelling_percent_of_conductivity": 4}, "structure": {"cell": {"a": 3.311, "c": 25.763}, "sites": [["Zn", "3a", 0, 0, 0], ["In", "3a", 0, 0, 0.2157], ["Ga", "3a", 0, 0, 0.4316], ["O", "3a", 0, 0, 0.0978], ["O", "3a", 0, 0, 0.3553], ["O", "3a", 0, 0, 0.5074], ["O", "3a", 0, 0, 0.9235]], "relaxed_in": "r²SCAN", "starting_structure": "a calculated one from the Materials Project"}, "ground_state": {"method": "r²SCAN", "program": "dft", "energy_above_hull_meV_per_atom": 22, "magnetic_order": "none"}, "notes_on_the_results": {"notes": ["The conductivity would be 13% higher without four-phonon scattering, and unchanged in the relaxation-time approximation.", "Our own correction for the longest sound waves, which phono3py's mesh samples poorly, gives 11% of the conductivity.", "A separate calculation of its harmonic spectrum, by frozen waves, found no imaginary mode at its own wavevectors."]}, "run_times": {"this_property": ["Drawing of randomly displaced supercells: 1 s on 4 vCPUs (AMD EPYC).", "r²SCAN single point, 180 runs: from 10 s (21 atoms, 18 k-points) to 69 s (35 atoms, 20 k-points) on 4 vCPUs, summing to 98 min.", "r²SCAN single point, 2 runs (35 atoms, 36 k-points): 23 to 27 s each on 16 vCPUs (AMD EPYC).", "r²SCAN DFPT permittivity and Born charges with their ground state (7 atoms, 256 k-points, 256-point k-mesh for the field's response in a reduced basis): 2.0 min on 16 vCPUs (AMD EPYC).", "phono3py and FourPhonon, phonon Boltzmann transport with three-phonon scattering and randomly sampled four-phonon processes, after a fit of force constants to given forces (7 atoms, 1,521 three-phonon q-points): 3.9 min on 16 vCPUs (Intel Xeon).", "Together these used 8.4 vCPU-hours."]}}